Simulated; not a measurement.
{"formula": "BaVF6", "space_group": "P-1", "property": "refractive index and optical absorption", "method": {"name": "r²SCAN+U by independent particles, moved to HSE06's gap, without excitons, local fields, phonons or spin–orbit coupling", "program": "dft", "known_error": "We have no test on magnets, and in our tests on 54 other crystals with direct gaps over 1.2 eV, it missed the refractive index measured below the gap by 3% on average."}, "notes": ["The onsets share the error of HSE06's gap. In our tests on 44 magnetic insulators of 3d metals, HSE06 missed the measured gap, mostly an edge of absorption, by 0.7 eV on average, and was usually too wide.", "Coordinates of k are in the reciprocal axes of the conventional cell.", "The remaining notes are on the crystal's structure and ground state.", "In our tests on five chlorides and bromides, the gap in r²SCAN with a U was up to 1.5 eV too narrow. We have tested no fluoride, whose gap may be several eV too narrow.", "r²SCAN+U can choose the wrong magnetic order, or give one to a crystal that really has none.", "A U can give moments to a compound with one d electron that really has none, as it does the metal SrVO₃, and VO₂, whose ions really pair.", "With a U, an order of the d orbitals can distort a crystal far more than it really does."], "caution": "Some of these results are doubtful; see the notes after them.", "structure": {"cell": {"a": 4.8, "b": 4.819, "c": 4.965, "alpha": 97.98, "beta": 98.12, "gamma": 98.08}, "sites": [["Ba", "1a", 0, 0, 0], ["V", "1h", 0.5, 0.5, 0.5], ["F", "2i", 0.1991, 0.2696, 0.5763], ["F", "2i", 0.2604, 0.5737, 0.1971], ["F", "2i", 0.4234, 0.8065, 0.7354]], "relaxed_in": "r²SCAN+U (U = 1 eV on V)", "starting_structure": "a calculated one, made by putting other elements into a structure from the Materials Project or the Crystallography Open Database and relaxing it with the learned potential PET-OMat"}, "values": {"refractive_index_at_long_wavelengths": 1.61, "electronic_permittivity": 2.59, "refractive_index_at_589_nm": 1.63, "refractive_index_at_589_nm_by_polarisation": {"at 36° from b": 1.61, "at 12° from c": 1.62, "at 44° from a": 1.66}, "birefringence_at_long_wavelengths": 0.049, "birefringence_at_589_nm": 0.052, "abbe_number": 46, "onset_of_direct_absorption_at_1_per_μm_eV": 3.45, "onset_above_band_gap_eV": 0.16, "onset_of_direct_absorption_at_10_per_μm_eV": 6.19, "direct_absorption_at_589_nm_per_μm": 0, "efficiency_of_an_ideal_solar_cell_0.5_μm_thick_by_direct_absorption_percent": 0.6}, "ground_state": {"method": "r²SCAN+U", "program": "dft", "energy_above_hull_meV_per_atom": 0, "magnetic_order": "ferromagnetic", "kind_of_order_is_decided_in_this_method": false}, "notes_on_the_results": {"notes": ["Every transition is moved up by 1.95 eV, which makes the least direct gap 3.35 eV, as in HSE06. The band gap in HSE06 is 3.28 eV, and without phonons nothing is absorbed between the two.", "The transition across r²SCAN+U's least direct gap, at the zone-boundary point k = (0.5, −0.5, 0), is forbidden or nearly so: its Kane energy 2|p|²/m is under 0.01 eV. No transition at that point up to 3.0 eV higher has a mean Kane energy of 1 eV.", "The polarisations' onsets lie close together: their spread, from where one reaches 1 per μm to where all do, is 0.02 eV.", "Up to 10 eV, the mean ε₂, smoothed, has peaks of 2.2 at 7.0 eV and 1.6 at 7.8 eV.", "The shift exceeds the gap that it corrects, so the strength of the absorption near the edge is uncertain. Where that absorption is strong, the index is uncertain too, even at long wavelengths. In a magnet one shift for all transitions is crude, and those within an ion's own shell, which colour many such crystals, are missing.", "The remaining notes are on the crystal's structure and ground state.", "The crystal's relaxation began in space group R-3 with 8 atoms in the primitive cell, and didn't keep that symmetry.", "The magnetic order is undecided, since the lowest states are too close to rank with confidence.", "The gap depends on the order: in r²SCAN+U and on the same k-points, another state, with opposed spins and no net moment, has a gap that is 0.11 eV wider."]}, "run_times": {"this_property": ["HSE06 single point with band energies (8 atoms, 75 k-points, bands at 8 k-points, spin-polarised): 45 s on 16 vCPUs (AMD EPYC).", "r²SCAN+U single point with independent-particle optics, 2 runs (8 atoms, 392 k-points, spin-polarised): 52 s (1 k-point for the optics, 21 empty bands) and 7.6 min (35 empty bands) on 16 vCPUs (AMD EPYC).", "Together these used 2.5 vCPU-hours."]}}